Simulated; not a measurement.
{"material": "amorphous La₂Si₂O₇", "defect": "interstitial Pt", "method": "These results are calculated by density functional theory, in the hybrid HSE06 unless a key names another functional. The film is modelled by 6 periodic cells, with no surface, which were chosen from 8 for a low energy, a wide gap and few dangling bonds. First the learned potential PET-MAD-S 1.6 quenched them from the melt at about 70 K/ps, with springs to keep hot anions from pairing. r²SCAN then aged each by keeping whichever of over 100 local disturbances lowered it, and r²SCAN+rVV10 relaxed it to zero stress. Plain r²SCAN then relaxed its atoms once more. Each site is a random hollow of a cell. The film only relaxes about the defect, and isn't melted or annealed with it, so an impurity that was there during growth may be bonded otherwise. The search can move the defect by a bond or more, and to another place at each charge. Our plane-wave PAW DFT code relaxed each charge at fixed volume and spin, first in r²SCAN (500 eV) from distorted starts and from the neighbouring charges' structures, and then in HSE06 (450 eV) from the best of those, and at some sites also from the bond that two holes make in the cell with nothing added, at Γ. Spin–orbit coupling and zero-point motion are left out. Charged cells have Kumagai and Oba's correction, and vertical levels that of Gake et al., both in our own code, with the film's dielectric constants from perturbation theory in r²SCAN, at Γ in one to three of its cells. A carrier that is trapped away from the defect gets a point charge of its own, even in a neutral cell. Where such a neutral has one pair and no spin, the defect's point charge is shifted by the dipole of the ions' moves. With a distant carrier the correction is rough, and can be off by more than the error stated below.", "known_error": "In our tests, mostly on vacancies, H and main-group guests in oxides and nitrides, a site's thermodynamic level in HSE06 moved by 0.05 eV in VASP at the same structures (root mean square), by 0.2 in a cell four times as large, and by 0.2 with 60% more starts, which moved a mean of six sites by 0.1. Most hardly moved, and a few by 1 eV or more. Those starts moved HSE06's vertical levels by 0.4 eV, and formation energies in both HSE06 and r²SCAN by 0.2, apart from two sites in Si₃N₄. Where we compared them, HSE06's gaps of such cells lay from about 1.5 eV under measured ones (SiO₂ and AlN) to about 1 over (Nb₂O₅), so whether a level near an edge is in a real film's gap isn't settled.", "check_against_measurements": "In HSE06, eleven vertical levels in amorphous oxides were 0.9 eV from measured absorption, photoemission and detrapping energies (root mean square), which misses our bar of 0.6, though an absorption also has the attraction that these leave out. The error in a change was 1.2 eV, against 2.1 for predicting none. HSE06's thermodynamic levels in two silicate glasses failed against redox potentials in melts: under 80% of pairs were in order, and changes were worse than predicting none. A melt compensates each charge and these cells don't, and the errors follow the defect's charge, by about 1 eV for each unit.", "definitions": "A level is the Fermi level at which two relaxed charges are equal in energy, whatever barrier lies between them. A vertical level keeps the atoms of its first charge, and has no attraction between electron and hole. Each method's edges are its own highest filled and lowest empty levels of the same cell with nothing added. They can be tail states, and they and the film's own traps can lie on the miscoordinated atoms that a fast quench leaves. U is the level at which a charge gains an electron less that at which it loses one. It is given only at sites where every carrier is on or beside the defect, and the spin on the Pt changes in both steps with no bond between anions made or broken, so its mean needn't be the difference of the mean levels. A carrier counts as spread if under about half of it lies in a sphere of 15 atoms' volume. So small a cell can't hold a shallow, hydrogen-like state. A state with no unpaired electron is spin-restricted. Each method has its own state of each charge, which is the lowest that it found before any correction, except that one with a spread carrier has to be 0.7 eV lower to count, and one with a carrier trapped elsewhere 0.5 eV. Charges that weren't tried can be lower, as the film itself can trap further carriers. A bond is any contact within 0.45 Å of the covalent radii's sum that no third atom bridges at over 80°. But two cations, or two anions, that have two N or O neighbours in common count as bonded only if they share a filled orbital near the gap. Formation energies have the Fermi level at the method's own valence edge, and exchange atoms with fcc Pt. They leave out what the glass itself gained, where undoing the defect shows a gain. If the Pt held all the change, its formal valence would be the charge. An atom's spin or share is that in its Voronoi cell. Where a state lists contacts between the film's cations, two that have an N or O neighbour in common appear only if they share a filled orbital near the gap. A real bond can be missing from that list.", "charges_tried": ["+4", "+3", "+2", "+1", "0", "−1"], "site": "6 of 6", "place_angstrom": [3.86, 3.42, 6.37], "the_host_cells_atoms_by_number_of_bonds_in_r2scan": {"La": {"6": 3, "7": 9, "8": 8}, "O": {"2": 5, "3": 45, "4": 20}, "Si": {"4": 20}}, "structure_before_relaxing_made_from_the_r2scan_host": {"lattice_angstrom": [[11.977, -0.311, 0.285], [-0.309, 11.547, -0.32], [0.277, -0.315, 11.584]], "positions_angstrom": {"La1": [6.48, 7.74, 9.42], "La2": [6.66, 2.02, 5.07], "La3": [6.73, 9.96, 1.28], "La4": [5.47, 8.17, 4.59], "La5": [9.79, 0.38, -0.18], "La6": [0.75, 9.2, 0.28], "La7": [9.28, 1.43, 8.03], "La8": [9.36, 7.27, 3.29], "La9": [0.95, -0.21, 9.03], "La10": [10.35, 4.17, 1.32], "La11": [0.18, 10.12, 3.99], "La12": [3.38, 5.8, 7.99], "La13": [4.55, 1.27, 8.06], "La14": [1.19, 6.81, 2.99], "La15": [9.71, 8.81, 7.21], "La16": [10.14, 1.26, 3.69], "La17": [2.3, 3.26, 2.92], "La18": [10.43, 4.46, 5.61], "La19": [10.85, 5.68, 9.47], "La20": [4.13, 1.22, 0.53], "O21": [10.9, 0.72, 9.35], "O22": [4.3, 6.11, 5.93], "O23": [7.11, 6.42, 4.7], "O24": [6.88, 0.84, 7.22], "O25": [5.88, 3.31, 6.88], "O26": [1.76, 9.28, 9.64], "O27": [8.2, 0.31, 10.0], "O28": [4.76, 9.42, 2.6], "O29": [12.27, -0.19, 2.82], "O30": [6.24, 9.87, 10.7], "O31": [9.47, 3.77, 10.65], "O32": [1.03, 2.46, 6.84], "O33": [11.06, 7.54, 11.03], "O34": [10.6, 5.21, 3.43], "O35": [10.61, 9.65, 9.42], "O36": [6.36, 10.16, 8.28], "O37": [7.37, 7.7, 7.06], "O38": [9.0, 10.79, 2.36], "O39": [4.6, 4.47, 3.8], "O40": [3.07, 10.6, 7.9], "O41": [2.05, 1.42, 4.75], "O42": [12.03, 2.73, 4.66], "O43": [4.12, 8.09, 8.87], "O44": [1.0, 4.77, 1.53], "O45": [1.9, 1.77, 1.2], "O46": [6.54, 0.85, 1.4], "O47": [1.96, 8.95, 2.43], "O48": [4.11, 1.54, 3.18], "O49": [1.06, 5.03, 7.97], "O50": [8.48, 10.72, 6.93], "O51": [2.17, 5.01, 4.57], "O52": [11.52, 7.1, 7.72], "O53": [6.55, 3.22, 2.64], "O54": [7.26, 5.24, 10.86], "O55": [7.47, 9.0, 3.43], "O56": [11.27, 1.8, 1.48], "O57": [9.02, 2.71, 5.3], "O58": [3.42, 3.42, 8.47], "O59": [4.2, 3.59, 1.38], "O60": [4.5, 0.99, 5.71], "O61": [8.79, 9.69, -0.13], "O62": [8.8, 2.25, 1.72], "O63": [9.44, 6.7, 5.76], "O64": [9.03, 7.57, 9.39], "O65": [5.59, 0.6, 10.04], "O66": [7.43, 3.43, 8.99], "O67": [1.95, 6.67, 11.94], "O68": [12.51, -0.58, 11.76], "O69": [2.17, 8.09, 7.31], "O70": [0.2, 9.83, 6.65], "O71": [2.98, 1.52, 10.12], "O72": [0.68, 7.87, 5.06], "O73": [5.75, 5.52, 8.5], "O74": [10.85, 3.44, 7.93], "O75": [9.69, 9.52, 4.64], "O76": [3.6, 6.93, 3.56], "O77": [2.86, 10.77, 3.8], "O78": [0.92, 2.81, 9.33], "O79": [5.92, 5.64, 1.75], "O80": [5.99, 10.03, 5.71], "O81": [2.6, 4.29, 10.76], "O82": [3.07, 10.71, 0.98], "O83": [12.04, 4.78, 11.23], "O84": [7.89, 5.05, 6.98], "O85": [8.52, 6.01, 1.39], "O86": [11.41, 8.09, 2.69], "O87": [8.15, 0.09, 4.7], "O88": [11.52, 0.4, 5.7], "O89": [6.63, 7.78, 0.38], "O90": [7.19, 2.75, 11.6], "Si91": [0.62, 1.9, 5.38], "Si92": [2.9, 9.1, 8.48], "Si93": [7.22, 2.29, 1.43], "Si94": [6.64, 4.35, 7.83], "Si95": [7.87, 3.77, 10.53], "Si96": [0.68, 8.25, 6.63], "Si97": [6.78, -0.47, 9.98], "Si98": [7.84, 6.48, 6.12], "Si99": [3.25, 9.93, 2.38], "Si100": [8.46, 10.24, 3.81], "Si101": [5.3, 4.27, 2.32], "Si102": [7.05, 6.28, 0.76], "Si103": [0.5, 1.01, 1.19], "Si104": [1.53, 5.15, 11.66], "Si105": [9.93, 8.52, 10.4], "Si106": [0.46, 3.54, 7.94], "Si107": [3.66, 5.65, 4.53], "Si108": [6.85, 10.77, 6.81], "Si109": [3.55, 0.76, 4.46], "Si110": [2.51, 3.01, 9.75], "Pt111": [3.86, 3.42, 6.37]}}, "gap_in_hse06_ev": 5.77, "gap_in_r2scan_ev": 4.46, "levels": [{"charges": "+4/+3", "above_valence_edge_in_hse06_ev": null, "below_conduction_edge_in_hse06_ev": null, "above_valence_edge_in_r2scan_ev": -0.33, "notes_on_hse06": ["Here there is no value, as our model of point charges can't reliably place the carriers of charge +4."]}, {"charges": "+3/+2", "above_valence_edge_in_hse06_ev": 1.02, "below_conduction_edge_in_hse06_ev": 4.75, "above_valence_edge_in_r2scan_ev": 0.28}, {"charges": "+2/+1", "above_valence_edge_in_hse06_ev": 3.29, "below_conduction_edge_in_hse06_ev": 2.48, "above_valence_edge_in_r2scan_ev": 2.4}, {"charges": "+1/0", "above_valence_edge_in_hse06_ev": 2.49, "below_conduction_edge_in_hse06_ev": 3.28, "above_valence_edge_in_r2scan_ev": 1.62}, {"charges": "0/−1", "above_valence_edge_in_hse06_ev": 4.62, "below_conduction_edge_in_hse06_ev": 1.15, "above_valence_edge_in_r2scan_ev": 3.78}, {"charges": "+4/+2", "above_valence_edge_in_hse06_ev": null, "below_conduction_edge_in_hse06_ev": null, "above_valence_edge_in_r2scan_ev": -0.02, "notes_on_hse06": ["Here there is no value, as our model of point charges can't reliably place the carriers of charge +4."]}, {"charges": "+2/0", "above_valence_edge_in_hse06_ev": 2.89, "below_conduction_edge_in_hse06_ev": 2.88, "above_valence_edge_in_r2scan_ev": 2.01}], "vertical_levels": [{"from_charge": "+3", "to_charge": "+4", "above_valence_edge_in_hse06_ev": -0.84, "below_conduction_edge_in_hse06_ev": 6.61, "notes_on_hse06": ["Here it lies within the valence band."]}, {"from_charge": "+3", "to_charge": "+2", "above_valence_edge_in_hse06_ev": 2.55, "below_conduction_edge_in_hse06_ev": 3.22}, {"from_charge": "+2", "to_charge": "+3", "above_valence_edge_in_hse06_ev": -0.34, "below_conduction_edge_in_hse06_ev": 6.1, "notes_on_hse06": ["Here it lies within the valence band."]}, {"from_charge": "+2", "to_charge": "+1", "above_valence_edge_in_hse06_ev": 5.34, "below_conduction_edge_in_hse06_ev": 0.42}, {"from_charge": "+1", "to_charge": "+2", "above_valence_edge_in_hse06_ev": 1.12, "below_conduction_edge_in_hse06_ev": 4.64}, {"from_charge": "+1", "to_charge": "0", "above_valence_edge_in_hse06_ev": 4.69, "below_conduction_edge_in_hse06_ev": 1.07}, {"from_charge": "0", "to_charge": "+1", "above_valence_edge_in_hse06_ev": 0.62, "below_conduction_edge_in_hse06_ev": 5.14}, {"from_charge": "−1", "to_charge": "0", "above_valence_edge_in_hse06_ev": 1.73, "below_conduction_edge_in_hse06_ev": 4.04}], "u_by_charge_in_hse06_ev": {"+2": 2.27, "+1": -0.8, "0": 2.13}, "gained_by_the_glass_itself_in_r2scan_ev": 0.05, "states_in_hse06": [{"charge": "+4", "unpaired_electrons": 0, "carriers": "some trapped elsewhere in the film", "lowest_of_the_charges_tried_at_fermi_levels": "unknown, as one charge has no reliable energy", "formation_energy_in_r2scan_ev": -1.19, "bonds_of_the_added_Pt": "O at 1.95, O at 1.99, O at 2.06, O at 2.22 Å", "new_bonds_between_anions": ["O38–O61 at 1.47 Å"], "trapped_pairs": [{"what": "two holes, in a new bond", "mainly_on": [{"atom": "O38", "from_the_added_atom_angstrom": 8.5, "bonds": "O at 1.47, La at 2.40, La at 2.85 Å"}, {"atom": "O61", "from_the_added_atom_angstrom": 9.2, "bonds": "O at 1.47, Si at 1.69, La at 2.56, La at 2.68 Å"}]}], "other_minima": [{"uncorrected_energy_over_this_in_hse06_ev": 0.25, "unpaired_electrons": 0}, {"uncorrected_energy_over_this_in_hse06_ev": 0.82, "unpaired_electrons": 0, "carriers": "on or beside the defect"}, {"uncorrected_energy_over_this_in_hse06_ev": 0.83, "unpaired_electrons": 2, "carriers": "on or beside the defect"}], "unpaired_electrons_tried_in_either_method": [0, 2, 4], "starts": {"HSE06": 4, "r²SCAN": 39}, "largest_force_ev_per_angstrom": 0.022, "relaxed_positions_of_atoms_that_moved_over_0.15_angstrom": {"La2": [6.22, 2.41, 4.97], "La3": [6.42, 9.93, 1.34], "La4": [5.67, 7.69, 4.52], "La5": [9.66, 0.66, -0.42], "La6": [0.39, 9.38, 0.29], "La7": [8.81, 1.79, 7.61], "La8": [9.53, 7.03, 3.43], "La9": [0.91, -0.32, 8.9], "La10": [10.58, 4.22, 1.35], "La12": [3.41, 6.05, 8.04], "La14": [1.4, 6.97, 2.72], "La16": [9.89, 1.3, 3.76], "La17": [1.99, 3.19, 2.58], "La18": [11.67, 4.96, 5.85], "La19": [10.54, 5.69, 9.5], "La20": [4.32, 1.35, 0.57], "O21": [10.82, 1.17, 9.03], "O23": [7.43, 6.11, 4.75], "O24": [6.53, 0.63, 6.78], "O25": [5.91, 3.25, 7.07], "O26": [1.7, 9.43, 9.66], "O27": [8.15, 0.35, 9.7], "O28": [4.8, 9.14, 2.98], "O29": [12.14, -0.53, 2.43], "O30": [6.55, 9.76, 10.53], "O31": [9.55, 3.58, 10.68], "O32": [0.65, 1.81, 7.0], "O33": [10.94, 7.66, 10.94], "O34": [11.14, 5.28, 3.4], "O35": [10.46, 9.86, 9.39], "O36": [6.39, 10.1, 8.02], "O37": [7.5, 7.54, 7.01], "O38": [9.82, 10.34, 0.69], "O39": [3.6, 6.62, 3.49], "O40": [2.96, 10.71, 7.9], "O41": [1.67, 1.15, 4.54], "O42": [11.81, 2.7, 4.94], "O43": [4.12, 8.26, 8.92], "O44": [1.18, 4.91, 1.19], "O45": [2.06, 1.34, 1.23], "O46": [6.77, 0.81, 1.28], "O47": [2.07, 9.29, 2.45], "O48": [3.97, 1.81, 3.32], "O49": [1.63, 5.1, 6.94], "O50": [8.55, 11.0, 6.81], "O51": [4.98, 4.48, 3.92], "O52": [11.66, 6.89, 7.79], "O54": [7.54, 5.26, 10.85], "O55": [7.55, 8.58, 3.16], "O56": [11.64, 2.01, 1.87], "O57": [8.5, 2.23, 5.33], "O58": [3.26, 3.32, 8.19], "O59": [4.15, 3.72, 1.47], "O60": [3.83, 1.74, 5.87], "O61": [8.69, 9.82, -0.08], "O62": [8.94, 2.3, 1.63], "O63": [9.68, 6.49, 5.95], "O64": [8.95, 7.76, 9.35], "O65": [5.55, 0.36, 10.03], "O67": [1.87, 6.94, 11.81], "O68": [12.39, -0.09, 11.45], "O70": [0.07, 9.67, 6.59], "O71": [3.25, 1.97, 10.26], "O72": [0.74, 7.61, 5.1], "O75": [9.52, 9.26, 4.7], "O76": [2.36, 4.57, 4.51], "O77": [3.24, 10.95, 4.03], "O79": [6.08, 5.62, 1.74], "O80": [6.88, 9.78, 5.32], "O81": [2.55, 4.71, 10.29], "O82": [3.99, 10.83, 1.32], "O83": [12.0, 4.98, 11.08], "O84": [7.94, 4.94, 7.21], "O85": [8.68, 5.99, 1.43], "O87": [8.32, -0.4, 3.64], "O88": [11.25, 0.22, 5.41], "Si91": [0.36, 1.68, 5.38], "Si94": [6.62, 4.35, 7.99], "Si97": [6.83, -0.58, 9.8], "Si98": [8.09, 6.25, 6.21], "Si99": [3.5, 10.04, 2.64], "Si100": [8.09, 9.77, 4.13], "Si102": [7.22, 6.3, 0.78], "Si104": [1.53, 5.44, 11.38], "Si105": [9.86, 8.67, 10.33], "Si106": [-0.18, 2.64, 8.19], "Si107": [3.76, 5.43, 4.55], "Si108": [6.97, 10.76, 6.64], "Si109": [3.31, 0.99, 4.52], "Si110": [2.49, 3.2, 9.61], "Pt111": [2.72, 3.62, 6.3]}}, {"charge": "+3", "unpaired_electrons": 1, "carriers": "on or beside the defect", "lowest_of_the_charges_tried_at_fermi_levels": "unknown, as one charge has no reliable energy", "formation_energy_in_r2scan_ev": -1.52, "correction_included_in_hse06_ev": 1.67, "bonds_of_the_added_Pt": "O at 1.89, O at 1.96, O at 1.97, O at 2.02 Å", "atoms_with_most_spin": [{"atom": "O49", "spin": 0.62, "from_the_added_atom_angstrom": 1.9, "bonds": "Pt at 1.89, La at 2.67, La at 2.71 Å"}, {"atom": "Pt111", "spin": 0.29}], "other_minima": [{"uncorrected_energy_over_this_in_hse06_ev": 0.18, "unpaired_electrons": 1}, {"uncorrected_energy_over_this_in_hse06_ev": 1.49, "unpaired_electrons": 1, "carriers": "some trapped elsewhere in the film"}, {"uncorrected_energy_over_this_in_hse06_ev": 2.42, "unpaired_electrons": 1, "carriers": "some trapped elsewhere in the film"}], "unpaired_electrons_tried_in_either_method": [1, 3], "starts": {"HSE06": 4, "r²SCAN": 36}, "largest_force_ev_per_angstrom": 0.043, "relaxed_positions_of_atoms_that_moved_over_0.15_angstrom": {"La2": [6.4, 1.83, 4.85], "La3": [6.5, 9.97, 1.29], "La4": [5.82, 7.99, 4.64], "La5": [9.8, 0.79, -0.33], "La7": [8.9, 1.74, 7.68], "La8": [9.41, 7.07, 3.45], "La10": [10.48, 4.15, 1.48], "La11": [-0.08, 10.2, 3.73], "La12": [3.42, 6.13, 8.0], "La13": [4.49, 1.06, 8.12], "La14": [1.17, 6.89, 2.76], "La15": [9.62, 8.94, 7.2], "La16": [9.95, 1.4, 3.85], "La18": [11.57, 4.93, 5.83], "La19": [10.53, 5.85, 9.7], "La20": [4.26, 1.3, 0.73], "O21": [11.12, 1.24, 9.14], "O22": [4.23, 6.42, 5.7], "O23": [7.48, 6.31, 4.77], "O24": [6.7, 0.81, 7.08], "O25": [5.67, 3.27, 7.01], "O27": [8.18, 0.47, 9.88], "O28": [4.8, 8.89, 2.76], "O29": [12.78, -0.58, 2.35], "O30": [6.43, 9.91, 10.65], "O31": [9.55, 3.31, 10.52], "O32": [0.88, 1.88, 7.02], "O33": [10.95, 7.83, 10.98], "O34": [10.89, 5.22, 3.54], "O35": [10.47, 9.99, 9.35], "O37": [7.48, 7.56, 7.09], "O38": [9.87, 10.73, 2.88], "O39": [4.98, 5.68, 3.31], "O41": [1.89, 1.09, 4.72], "O42": [12.14, 2.69, 4.86], "O45": [1.99, 1.81, 1.04], "O46": [6.56, 1.05, 1.61], "O47": [2.12, 8.92, 2.15], "O48": [4.0, 1.44, 3.23], "O49": [2.0, 4.44, 6.5], "O50": [8.46, 10.91, 6.86], "O51": [4.21, 3.76, 4.78], "O52": [11.88, 6.63, 7.89], "O53": [6.56, 3.51, 2.65], "O54": [7.92, 5.3, 10.59], "O55": [7.74, 8.91, 3.06], "O56": [11.37, 1.72, 1.71], "O57": [8.56, 2.31, 5.48], "O58": [3.6, 3.67, 8.64], "O59": [4.16, 3.73, 1.64], "O60": [4.36, 0.86, 5.75], "O61": [8.85, 10.15, -0.05], "O62": [8.83, 2.4, 1.78], "O63": [9.68, 6.46, 6.11], "O64": [8.97, 7.91, 9.42], "O66": [7.25, 3.35, 9.04], "O68": [12.42, -0.35, 11.51], "O70": [0.04, 9.54, 6.68], "O71": [2.53, 1.59, 9.69], "O72": [0.66, 7.47, 5.15], "O74": [10.85, 3.4, 7.62], "O75": [9.5, 9.22, 4.84], "O76": [2.42, 5.36, 3.98], "O77": [3.0, 10.56, 3.8], "O78": [0.93, 3.61, 8.95], "O79": [6.06, 5.58, 1.05], "O80": [6.17, 9.91, 5.66], "O82": [3.91, 10.67, 1.17], "O83": [11.91, 4.87, 11.25], "O84": [7.78, 4.89, 7.09], "O85": [8.7, 6.0, 1.36], "O87": [7.99, -0.11, 4.2], "O88": [11.35, 0.32, 5.54], "O89": [6.93, 7.84, 0.16], "Si91": [0.55, 1.69, 5.43], "Si93": [7.24, 2.49, 1.52], "Si94": [6.5, 4.35, 7.93], "Si95": [7.99, 3.65, 10.49], "Si96": [0.68, 8.05, 6.67], "Si98": [8.07, 6.28, 6.27], "Si99": [3.47, 9.75, 2.42], "Si100": [8.63, 10.11, 3.75], "Si101": [5.39, 4.61, 2.13], "Si102": [7.37, 6.34, 0.5], "Si103": [0.6, 0.98, 1.06], "Si105": [9.84, 8.91, 10.43], "Si106": [-0.09, 2.74, 8.07], "Si107": [3.93, 5.36, 4.53], "Si109": [3.45, 0.58, 4.47], "Si110": [2.37, 3.17, 9.59], "Pt111": [3.72, 3.67, 6.67]}}, {"charge": "+2", "unpaired_electrons": 0, "carriers": "on or beside the defect", "lowest_of_the_charges_tried_at_fermi_levels": "unknown, as one charge has no reliable energy", "formation_energy_in_r2scan_ev": -1.24, "correction_included_in_hse06_ev": 0.91, "bonds_of_the_added_Pt": "O at 1.95, O at 1.98, O at 2.05, O at 2.20 Å", "other_minima": [{"uncorrected_energy_over_this_in_hse06_ev": 0.22, "unpaired_electrons": 0}], "unpaired_electrons_tried_in_either_method": [0, 2], "starts": {"HSE06": 2, "r²SCAN": 34}, "largest_force_ev_per_angstrom": 0.012, "relaxed_positions_of_atoms_that_moved_over_0.15_angstrom": {"La2": [6.25, 2.32, 5.09], "La4": [5.77, 7.89, 4.43], "La5": [9.59, 0.62, -0.39], "La6": [0.64, 9.35, 0.23], "La7": [8.88, 1.31, 7.48], "La8": [9.61, 7.02, 3.48], "La9": [0.84, -0.35, 8.82], "La10": [10.6, 4.34, 1.32], "La11": [-0.04, 10.21, 3.71], "La12": [3.52, 6.08, 7.95], "La13": [4.53, 1.23, 8.21], "La14": [1.54, 7.03, 2.77], "La16": [9.74, 1.42, 3.78], "La17": [1.65, 3.28, 2.7], "La18": [11.7, 5.0, 5.91], "La19": [10.59, 5.82, 9.52], "La20": [4.13, 1.62, 0.65], "O21": [10.78, 1.23, 9.09], "O22": [4.49, 6.17, 5.84], "O23": [7.53, 6.28, 4.68], "O24": [6.51, 0.65, 6.88], "O25": [5.8, 3.22, 7.18], "O26": [1.72, 9.41, 9.59], "O27": [8.13, 0.3, 9.68], "O28": [4.91, 9.25, 2.77], "O29": [12.71, -0.51, 2.27], "O30": [6.48, 9.81, 10.62], "O31": [9.68, 3.61, 10.74], "O32": [0.67, 1.94, 7.15], "O33": [11.06, 7.82, 10.89], "O34": [11.26, 5.25, 3.47], "O35": [10.4, 9.9, 9.27], "O36": [6.05, 10.21, 8.22], "O37": [7.52, 7.51, 7.07], "O38": [9.93, 10.72, 2.89], "O39": [3.8, 6.66, 3.43], "O40": [2.97, 10.74, 7.9], "O41": [1.48, 0.83, 4.89], "O42": [11.94, 2.66, 4.93], "O43": [4.12, 8.25, 8.92], "O44": [1.17, 4.97, 1.17], "O45": [1.83, 1.86, 0.87], "O46": [7.74, 0.83, 1.36], "O47": [2.21, 9.31, 2.41], "O48": [3.37, 1.86, 3.25], "O49": [1.71, 5.21, 6.87], "O50": [8.17, 10.56, 6.78], "O51": [5.1, 4.43, 3.93], "O52": [11.72, 6.94, 7.78], "O53": [6.16, 2.77, 2.39], "O54": [7.64, 5.23, 10.85], "O55": [7.87, 8.84, 3.06], "O56": [11.31, 1.81, 1.72], "O57": [8.42, 2.36, 5.46], "O58": [3.14, 3.3, 8.11], "O59": [3.96, 3.92, 1.53], "O60": [3.78, 1.79, 5.81], "O61": [8.88, 9.98, -0.07], "O62": [8.78, 3.07, 2.17], "O63": [9.7, 6.43, 6.03], "O64": [8.96, 7.77, 9.46], "O65": [5.56, 0.54, 10.24], "O67": [2.09, 6.96, 11.82], "O68": [12.27, -0.3, 11.42], "O69": [2.24, 8.23, 7.27], "O70": [0.11, 9.71, 6.58], "O71": [3.34, 2.07, 10.2], "O72": [0.74, 7.62, 5.07], "O73": [5.77, 5.48, 8.68], "O74": [11.03, 3.72, 8.02], "O75": [9.66, 9.15, 4.81], "O76": [2.49, 4.68, 4.44], "O77": [3.34, 11.04, 3.98], "O78": [0.88, 2.91, 9.53], "O79": [6.26, 5.39, 1.71], "O80": [5.75, 9.66, 5.7], "O81": [2.6, 4.76, 10.25], "O82": [4.0, 11.09, 1.31], "O83": [12.08, 5.16, 11.06], "O84": [7.82, 4.9, 7.04], "O85": [8.78, 6.12, 1.4], "O86": [11.62, 8.09, 2.6], "O87": [8.07, -0.24, 4.33], "O88": [10.9, 0.47, 5.84], "O90": [7.36, 2.68, 11.61], "Si91": [0.24, 1.69, 5.58], "Si93": [7.49, 2.41, 1.5], "Si94": [6.64, 4.31, 8.0], "Si95": [8.09, 3.69, 10.57], "Si98": [8.07, 6.26, 6.19], "Si99": [3.59, 10.16, 2.57], "Si100": [8.72, 10.04, 3.76], "Si102": [7.29, 6.26, 0.77], "Si103": [0.47, 1.01, 0.96], "Si104": [1.62, 5.5, 11.38], "Si105": [9.87, 8.79, 10.38], "Si106": [-0.21, 2.74, 8.33], "Si107": [3.93, 5.48, 4.5], "Si108": [6.54, 10.58, 6.69], "Si109": [3.11, 0.98, 4.55], "Si110": [2.47, 3.25, 9.6], "Pt111": [2.72, 3.68, 6.22]}}, {"charge": "+1", "unpaired_electrons": 1, "carriers": "on or beside the defect", "lowest_of_the_charges_tried_at_fermi_levels": "unknown, as one charge has no reliable energy", "formation_energy_in_r2scan_ev": 1.16, "correction_included_in_hse06_ev": 0.37, "bonds_of_the_added_Pt": "O at 2.03, O at 2.07, O at 2.16 Å", "atoms_with_most_spin": [{"atom": "Pt111", "spin": 0.63}, {"atom": "O49", "spin": 0.24, "from_the_added_atom_angstrom": 2.2, "bonds": "Pt at 2.16, La at 2.31, La at 2.31 Å"}], "other_minima": [{"uncorrected_energy_over_this_in_hse06_ev": 0.17, "unpaired_electrons": 1}], "unpaired_electrons_tried_in_either_method": [1, 3], "starts": {"HSE06": 2, "r²SCAN": 28}, "largest_force_ev_per_angstrom": 0.012, "relaxed_positions_of_atoms_that_moved_over_0.15_angstrom": {"La2": [6.4, 1.89, 4.99], "La4": [5.65, 8.0, 4.42], "La5": [9.78, 0.66, -0.29], "La7": [8.81, 1.65, 7.73], "La8": [9.46, 7.02, 3.48], "La9": [0.9, -0.35, 8.85], "La10": [10.54, 4.16, 1.4], "La11": [-0.06, 10.14, 3.74], "La12": [3.39, 6.08, 8.01], "La14": [1.29, 6.87, 2.81], "La16": [9.93, 1.37, 3.86], "La18": [11.61, 4.96, 5.97], "La19": [10.65, 5.81, 9.62], "O21": [10.85, 1.12, 9.1], "O22": [4.36, 6.34, 5.87], "O23": [7.35, 6.37, 4.77], "O24": [6.68, 0.65, 7.12], "O25": [5.82, 3.17, 6.99], "O29": [12.68, -0.58, 2.34], "O30": [6.42, 9.78, 10.67], "O32": [0.71, 1.87, 7.09], "O33": [11.04, 7.77, 11.02], "O34": [10.97, 5.18, 3.41], "O35": [10.5, 9.86, 9.38], "O36": [6.47, 10.03, 8.25], "O37": [7.57, 7.49, 7.2], "O38": [9.82, 10.69, 2.88], "O39": [3.62, 6.83, 3.47], "O41": [1.88, 1.28, 4.75], "O42": [11.96, 2.73, 4.94], "O43": [4.13, 8.25, 8.89], "O44": [1.18, 4.79, 1.32], "O47": [2.06, 8.96, 2.25], "O48": [4.03, 1.6, 3.31], "O49": [1.31, 5.39, 7.28], "O51": [4.71, 4.5, 3.9], "O55": [7.74, 8.86, 3.11], "O56": [11.36, 1.75, 1.72], "O57": [8.59, 2.26, 5.54], "O58": [3.16, 3.36, 8.12], "O60": [4.33, 0.88, 5.77], "O61": [8.91, 10.04, -0.01], "O63": [9.63, 6.4, 5.97], "O64": [8.97, 7.77, 9.55], "O65": [5.57, 0.42, 10.02], "O66": [7.33, 3.37, 9.09], "O67": [1.96, 6.79, 11.83], "O68": [12.44, -0.27, 11.47], "O71": [3.19, 1.86, 10.12], "O72": [0.62, 7.59, 5.14], "O75": [9.54, 9.18, 4.86], "O76": [2.19, 5.0, 4.54], "O78": [0.85, 2.91, 9.44], "O80": [6.15, 9.74, 5.68], "O81": [2.59, 4.59, 10.39], "O82": [3.4, 10.79, 0.97], "O84": [7.8, 4.88, 7.07], "O87": [7.99, -0.15, 4.26], "O88": [11.37, 0.29, 5.49], "Si91": [0.48, 1.74, 5.46], "Si98": [8.02, 6.27, 6.24], "Si100": [8.62, 10.07, 3.8], "Si104": [1.57, 5.29, 11.49], "Si105": [9.9, 8.78, 10.47], "Si106": [-0.2, 2.65, 8.25], "Si110": [2.45, 3.17, 9.57], "Pt111": [2.55, 3.94, 6.27]}}, {"charge": "0", "unpaired_electrons": 0, "carriers": "on or beside the defect", "lowest_of_the_charges_tried_at_fermi_levels": "unknown, as one charge has no reliable energy", "formation_energy_in_r2scan_ev": 2.78, "bonds_of_the_added_Pt": "O at 2.04, O at 2.04, La at 2.85 Å", "other_minima": [{"uncorrected_energy_over_this_in_hse06_ev": 0.33, "unpaired_electrons": 0}, {"uncorrected_energy_over_this_in_hse06_ev": 0.41, "unpaired_electrons": 0}], "unpaired_electrons_tried_in_either_method": [0, 2], "starts": {"HSE06": 3, "r²SCAN": 33}, "largest_force_ev_per_angstrom": 0.026, "relaxed_positions_of_atoms_that_moved_over_0.15_angstrom": {"La2": [6.22, 2.19, 5.04], "La4": [5.72, 7.98, 4.42], "La5": [9.77, 0.82, -0.4], "La7": [8.77, 1.7, 7.67], "La8": [9.56, 6.98, 3.56], "La9": [0.94, -0.3, 8.85], "La10": [10.54, 4.16, 1.46], "La11": [-0.03, 10.21, 3.73], "La12": [3.23, 6.07, 8.03], "La14": [1.39, 6.9, 2.81], "La15": [9.58, 8.93, 7.25], "La16": [9.83, 1.34, 3.86], "La17": [2.15, 3.19, 2.9], "La18": [11.76, 4.95, 5.97], "La19": [11.07, 5.91, 9.41], "La20": [4.21, 1.39, 0.51], "O21": [10.83, 1.09, 8.94], "O22": [4.38, 6.4, 5.93], "O23": [7.45, 6.33, 4.8], "O24": [6.6, 0.72, 7.07], "O25": [5.73, 3.26, 7.08], "O27": [8.16, 0.36, 9.86], "O28": [4.89, 9.3, 2.59], "O29": [12.72, -0.58, 2.28], "O30": [6.44, 9.79, 10.63], "O31": [9.47, 3.19, 10.73], "O32": [0.78, 1.87, 7.04], "O33": [11.06, 7.88, 10.97], "O34": [11.06, 5.17, 3.5], "O35": [10.52, 9.98, 9.34], "O37": [7.6, 7.51, 7.18], "O38": [9.91, 10.65, 2.88], "O39": [3.71, 6.82, 3.51], "O41": [1.8, 1.13, 4.68], "O42": [12.02, 2.74, 4.91], "O44": [1.2, 4.81, 1.38], "O47": [2.16, 8.97, 2.19], "O48": [3.98, 1.66, 3.33], "O49": [0.91, 5.72, 8.0], "O50": [8.4, 10.91, 6.74], "O51": [4.85, 4.54, 3.98], "O52": [11.49, 7.57, 7.81], "O54": [7.62, 5.15, 10.94], "O55": [7.83, 8.79, 3.07], "O56": [11.39, 1.78, 1.78], "O57": [8.46, 2.3, 5.47], "O58": [3.07, 3.41, 8.11], "O59": [4.16, 3.74, 1.56], "O60": [4.24, 0.97, 5.8], "O61": [8.93, 10.16, -0.04], "O63": [9.7, 6.28, 6.07], "O64": [8.94, 7.96, 9.5], "O65": [5.55, 0.44, 10.03], "O66": [7.29, 3.35, 9.13], "O67": [1.95, 6.78, 11.81], "O68": [12.42, -0.17, 11.43], "O69": [2.19, 8.29, 7.27], "O70": [0.3, 9.98, 6.35], "O71": [3.11, 1.84, 10.07], "O72": [0.69, 7.6, 5.16], "O73": [5.62, 5.49, 8.69], "O75": [9.58, 9.15, 4.86], "O76": [2.23, 5.03, 4.51], "O77": [2.99, 10.72, 3.71], "O78": [0.77, 2.9, 9.41], "O79": [6.09, 5.64, 1.79], "O80": [6.09, 9.78, 5.64], "O81": [2.55, 4.53, 10.43], "O82": [3.52, 10.85, 0.98], "O84": [7.75, 4.89, 7.15], "O85": [8.71, 5.91, 1.54], "O87": [8.03, -0.24, 4.17], "O88": [11.27, 0.35, 5.5], "O89": [6.86, 7.72, 0.37], "O90": [7.04, 2.71, 11.7], "Si91": [0.47, 1.72, 5.43], "Si94": [6.48, 4.33, 8.01], "Si95": [7.92, 3.58, 10.63], "Si96": [0.7, 8.41, 6.56], "Si98": [8.08, 6.24, 6.29], "Si99": [3.44, 9.95, 2.31], "Si100": [8.69, 10.01, 3.76], "Si102": [7.29, 6.25, 0.81], "Si103": [0.57, 1.02, 1.04], "Si104": [1.55, 5.26, 11.53], "Si105": [9.91, 8.88, 10.43], "Si106": [-0.21, 2.62, 8.16], "Si107": [3.79, 5.66, 4.64], "Si109": [3.39, 0.71, 4.48], "Si110": [2.38, 3.16, 9.55], "Pt111": [2.6, 3.97, 6.21]}}, {"charge": "−1", "unpaired_electrons": 1, "carriers": "on or beside the defect", "lowest_of_the_charges_tried_at_fermi_levels": "unknown, as one charge has no reliable energy", "formation_energy_in_r2scan_ev": 6.56, "correction_included_in_hse06_ev": -0.16, "bonds_of_the_added_Pt": "O at 2.08, Si at 2.30, Si at 2.90, La at 2.95 Å", "atoms_with_most_spin": [{"atom": "Pt111", "spin": 0.49}, {"atom": "Si106", "spin": 0.13, "from_the_added_atom_angstrom": 2.3, "bonds": "O at 1.68, O at 1.68, O at 1.72, O at 1.91, Pt at 2.30 Å"}], "other_minima": [{"uncorrected_energy_over_this_in_hse06_ev": 0.29, "unpaired_electrons": 1}], "unpaired_electrons_tried_in_either_method": [1], "starts": {"HSE06": 2, "r²SCAN": 37}, "largest_force_ev_per_angstrom": 0.021, "relaxed_positions_of_atoms_that_moved_over_0.15_angstrom": {"La7": [9.37, 1.52, 8.22], "O21": [10.85, 0.81, 9.6], "O22": [4.3, 6.27, 5.89], "O29": [12.45, -0.51, 2.58], "O32": [0.28, 1.89, 7.01], "O41": [1.95, 1.22, 4.93], "O42": [11.96, 2.59, 4.68], "O48": [3.97, 1.55, 3.29], "O49": [1.02, 5.12, 8.46], "O50": [8.62, 10.83, 6.99], "O51": [2.26, 5.15, 4.39], "O56": [11.27, 1.69, 1.58], "O58": [3.55, 3.47, 8.57], "O74": [10.9, 3.61, 7.94], "O76": [3.74, 6.97, 3.45], "O78": [1.04, 2.71, 9.18], "O80": [6.18, 10.05, 5.75], "O83": [11.96, 4.7, 11.36], "O88": [11.41, 0.19, 5.31], "Si91": [0.44, 1.68, 5.41], "Si107": [3.8, 5.75, 4.47], "Si108": [7.0, 10.83, 6.85], "Pt111": [2.02, 4.01, 6.11]}}]}